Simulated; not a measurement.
{"material": "Fd-3m YNi₂(100) on I4/mmm WSi₂(001)", "family": "joints between two conductors", "design": {"substrate": "WSi2", "film": "YNi2", "fit": 1}, "method": "One abrupt interface between two stoichiometric slabs in vacuum, at 0 K, with the film strained to the substrate. Indices are on the axes of each space group's standard setting. Each crystal was relaxed beforehand in r²SCAN+rVV10 in VASP. The learned potential PET-MAD ranked its faces and endings, and with D3 chose the arrangement, and but for magnetic metals and some other magnets set the film's thinning and inner displacements and each slab's far face, which DFT holds as they are. r²SCAN+rVV10 in our DFT code (PAW, 480 eV, dipole correction) relaxed up to 6 Å on each side of the interface, and the same atoms of each slab alone, for up to three pairs of endings. The values are those of the pair with the highest work of separation less the cost of its two cuts, which is the potential's less what the bare slabs gain in DFT.", "check_against_measurements": {"summary": "The works were compared with published values for 30 pairs. The 6 pairs of solid elements, whose values rest on estimated surface energies, were 0.27 J/m² off (root mean square), but the 24 of a metal on a carbide, nitride or boride, mostly measured as liquid drops and then raised by 28% (the median by which the solid metals' calculated surface energies exceed their liquids' measured surface tensions), were 1.3 J/m² too high on average, and their differences hardly beat predicting none (1.15 against 1.26 J/m²). The work functions of 41 faces, nearly all of elements, were 0.31 eV off, and 0.11 eV too low on average. Works between other compounds, and the distance, are unchecked. About a fifth of the library was added after this comparison: most of its magnets, ordered alloys and semimetals, every crystal of over 24 atoms, and those with Pr, Nd or a noble gas.", "properties": {"work of separation": {"bar": "missed, with an error in a change of 1.18 J/m², against a bar of 0.45 and 1.44 for predicting no change", "least_change_taken_as_resolved": "1.45 J/m²"}, "contact potential": {"bar": "missed, with an error in a change of 0.41 eV, against a bar of 0.30 and 0.82 for predicting no change", "least_change_taken_as_resolved": "0.45 eV"}}}, "warnings": ["Nothing tests how far the two crystals would react in time, or whether this interface could be grown. Other faces, endings or oxygen contents can give very different values."], "caution": "Some of these results are doubtful; see the notes after them.", "substrate": {"formula": "WSi2", "space_group": "I4/mmm", "lattice_lengths_A": [3.204, 3.204, 7.795], "face": "(001)", "cells_in_the_ending": 1, "outer_planes_before_relaxing": "Si, W at 1.3 Å, Si at 2.6 Å", "on_the_relaxed_bare_face": "each element's outermost atom lies at a depth of 0.0 Å for Si and 1.2 Å for W", "bare_work_function_eV": 4.61}, "film": {"formula": "YNi2", "space_group": "Fd-3m", "lattice_lengths_A": [7.101, 7.101, 7.101], "face": "(100)", "cells_in_the_ending": 1, "outer_planes_before_relaxing": "Y, Ni₂ at 0.9 Å, Y at 1.8 Å, Ni₂ at 2.7 Å", "on_the_relaxed_bare_face": "each element's outermost atom lies at a depth of 0.0 Å for Y and 2.0 Å for Ni", "note": "The lattice lengths are the unstrained crystal's, and the bare levels the strained film's.", "bare_work_function_eV": 2.81}, "fit": "2 cells of YNi₂(100) on 5 of WSi₂(001), with [010] along [120], in 51.3 Å² and 87 atoms; the film is strained by +0.9% and +0.9% in the plane and −0.8% along its normal", "values": {"work_of_separation_J_per_m2": 4.09, "shortest_distance_across_A": 2.18, "contact_potential_eV": -1.8}, "standard_errors": {"work_of_separation_J_per_m2": 0.04, "contact_potential_eV": 0.58}, "definitions": {"work_of_separation_J_per_m2": "The energy to part the interface into two relaxed slabs, with the film still strained.", "shortest_distance_across_A": "The shortest distance between an atom of the substrate and one of the film.", "contact_potential_eV": "The film's work function less the substrate's, on the bare faces that join.", "standard_errors": "Rough allowances for tied endings, a field in a slab, charge in r²SCAN's bands or a semimetal's gap on the k-mesh. They aren't statistical, and leave out the method's own error."}, "search": ["the learned potential PET-MAD, with D3's dispersion, relaxed 32 placings of 2 pairs of endings, and has a work of separation of 3.88 J/m² for this one", "WSi₂ ends, before relaxing and in one cell of its face, in Si, W at 1.3 Å, Si at 2.6 Å", "YNi₂ ends, before relaxing and in one cell of its face, in Y, Ni₂ at 0.9 Å, Y at 1.8 Å, Ni₂ at 2.7 Å"], "other_endings": ["in the same DFT with YNi₂ ending in Ni₂, Y at 0.9 Å, Ni₂ at 1.8 Å, Y at 2.7 Å, which ranks 0.15 J/m² behind: contact potential −0.63 eV and work of separation 4.01 J/m², with a bare work function of 3.97 eV for YNi₂ and Ni–Si nearest across (its joined cell's furthest atom, of Ni, moved 0.58 Å)", "another pair of endings ties with the first, in this ranking or in the potential's alone, so its values could have come first"], "bonding": "shortest distance across 2.18 Å (Ni–Si, the film's atom first); contacts within 1.17 times their covalent radii and 0.7 Å of both atoms' shortest: Ni–Si 17.5 per nm² at 2.18–2.57 Å, Y–Si 19.5 per nm² at 2.72–3.16 Å, Y–W 9.7 per nm² at 2.98–3.18 Å", "structure": {"cell_A": [[3.204, 6.407, 0.0], [-6.407, 3.204, 0.0], [0.0, 0.0, 35.84]], "symbols": "Si W Si Si W Si Si W Si Si W Si Si W Si Si W Si Si W Si Si W Si Si W Si Si W Si Si W Si Si W Si Si W Si Si W Si Si W Si Ni Ni Y Ni Ni Y Ni Ni Y Ni Ni Y Ni Ni Y Ni Ni Y Ni Ni Y Ni Ni Y Ni Ni Y Ni Ni Y Ni Ni Y Ni Ni Y Ni Ni Y Ni Ni Y", "substrate_atoms": 45, "positions_from_the_learned_potential_A": [[-1.6, 4.8, 6.54], [-3.2, 3.2, 7.82], [-1.6, 4.8, 9.07], [-3.2, 3.2, 10.37], [-1.6, 4.81, 11.66], [-3.21, 3.19, 12.95], [-1.61, 4.79, 14.26], [-3.18, 3.22, 15.46], [-2.87, 3.3, 17.93], [-1.6, 8.01, 6.54], [-3.2, 6.41, 7.82], [-1.6, 8.01, 9.07], [-3.2, 6.41, 10.37], [-1.6, 8.01, 11.66], [-3.2, 6.42, 12.97], [-1.62, 8.01, 14.39], [-3.26, 6.36, 15.51], [-1.55, 4.96, 16.89], [-4.8, 4.8, 6.54], [-6.4, 3.2, 7.82], [-4.8, 4.8, 9.07], [-3.2, 9.61, 10.37], [-4.81, 4.81, 11.66], [-3.2, 9.61, 12.98], [-4.8, 4.79, 14.27], [-0.06, 0.06, 15.57], [-4.73, 4.63, 16.87], [1.61, 4.8, 6.54], [0.0, 3.2, 7.82], [1.61, 4.8, 9.07], [0.0, 3.2, 10.37], [1.6, 4.81, 11.66], [0.01, 3.21, 12.97], [1.61, 4.81, 14.29], [0.05, 3.24, 15.5], [1.73, 4.84, 17.01], [-1.6, 1.6, 6.54], [0.0, 6.41, 7.82], [-1.6, 1.6, 9.07], [0.0, 6.41, 10.37], [-1.6, 1.6, 11.66], [-0.0, 6.42, 12.96], [-1.58, 1.61, 14.33], [0.03, 6.35, 15.49], [-1.91, 1.0, 17.32], [-2.9, 7.1, 29.3], [-0.45, 7.92, 29.3], [1.53, 5.9, 28.98], [-2.08, 8.73, 27.75], [-1.27, 6.28, 27.75], [-4.08, 6.71, 26.95], [-4.46, 3.91, 26.07], [2.71, 6.3, 26.07], [-1.68, 7.51, 25.2], [-3.68, 5.5, 24.31], [1.93, 4.7, 24.31], [-5.71, 3.49, 23.45], [-2.88, 7.1, 22.54], [-0.5, 7.91, 22.62], [1.57, 5.76, 21.6], [-2.11, 8.71, 20.77], [-1.26, 6.32, 20.85], [-3.8, 6.7, 19.71], [-4.59, 3.98, 19.15], [2.74, 6.35, 18.83], [-1.67, 7.87, 17.58], [-1.3, 2.29, 29.3], [1.16, 3.11, 29.3], [-3.28, 4.3, 28.98], [-0.48, 3.93, 27.75], [0.34, 1.47, 27.75], [-2.48, 1.9, 26.95], [0.34, 5.51, 26.07], [-2.1, 4.7, 26.07], [-0.08, 2.7, 25.2], [1.13, 7.11, 24.31], [-2.88, 3.1, 24.31], [-0.86, 5.11, 23.45], [-1.28, 2.3, 22.6], [1.15, 3.08, 22.55], [-3.3, 4.32, 21.71], [-0.45, 3.93, 20.92], [0.29, 1.51, 20.86], [-2.59, 1.74, 20.14], [0.25, 5.7, 18.63], [-1.91, 4.81, 19.18], [-0.09, 2.83, 18.46]], "relaxed_positions_A": [[-1.6, 4.8, 6.54], [-3.2, 3.2, 7.82], [-1.6, 4.8, 9.07], [-3.2, 3.2, 10.37], [-1.6, 4.81, 11.66], [-3.21, 3.19, 12.94], [-1.62, 4.8, 14.27], [-3.17, 3.23, 15.51], [-2.91, 3.31, 17.99], [-1.6, 8.01, 6.54], [-3.2, 6.41, 7.82], [-1.6, 8.01, 9.07], [-3.2, 6.41, 10.37], [-1.6, 8.01, 11.66], [-3.19, 6.41, 12.96], [-1.61, 8.01, 14.39], [-3.27, 6.36, 15.55], [-1.55, 4.93, 16.91], [-4.8, 4.8, 6.54], [-6.4, 3.2, 7.82], [-4.8, 4.8, 9.07], [-3.2, 9.61, 10.37], [-4.81, 4.81, 11.66], [-3.21, 9.61, 12.97], [-4.8, 4.8, 14.28], [-0.06, 0.08, 15.58], [-4.75, 4.64, 16.91], [1.61, 4.8, 6.54], [0.0, 3.2, 7.82], [1.61, 4.8, 9.07], [0.0, 3.2, 10.37], [1.6, 4.81, 11.66], [0.0, 3.21, 12.96], [1.63, 4.82, 14.28], [0.06, 3.26, 15.54], [1.78, 4.86, 17.04], [-1.6, 1.6, 6.54], [0.0, 6.41, 7.82], [-1.6, 1.6, 9.07], [0.0, 6.41, 10.37], [-1.6, 1.6, 11.66], [0.0, 6.42, 12.95], [-1.58, 1.63, 14.31], [0.04, 6.33, 15.51], [-1.93, 0.99, 17.36], [-2.95, 7.08, 29.39], [-0.5, 7.91, 29.39], [1.48, 5.89, 29.07], [-2.14, 8.72, 27.84], [-1.32, 6.27, 27.84], [-4.13, 6.7, 27.04], [-4.52, 3.9, 26.15], [2.65, 6.29, 26.15], [-1.73, 7.5, 25.28], [-3.73, 5.49, 24.4], [1.87, 4.69, 24.4], [-5.79, 3.47, 23.51], [-2.93, 7.09, 22.62], [-0.54, 7.9, 22.71], [1.54, 5.67, 21.59], [-2.16, 8.71, 20.85], [-1.31, 6.28, 20.95], [-3.75, 6.66, 19.62], [-4.61, 3.96, 19.23], [2.7, 6.31, 18.89], [-1.67, 7.89, 17.55], [-1.35, 2.28, 29.39], [1.1, 3.1, 29.39], [-3.33, 4.29, 29.07], [-0.54, 3.92, 27.84], [0.28, 1.46, 27.84], [-2.53, 1.89, 27.04], [0.29, 5.5, 26.15], [-2.15, 4.69, 26.15], [-0.13, 2.69, 25.28], [1.07, 7.09, 24.4], [-2.93, 3.09, 24.4], [-0.89, 5.11, 23.53], [-1.35, 2.27, 22.68], [1.1, 3.05, 22.64], [-3.36, 4.35, 21.76], [-0.51, 3.9, 21.01], [0.24, 1.5, 20.94], [-2.68, 1.7, 20.19], [0.24, 5.66, 18.6], [-1.91, 4.78, 19.24], [-0.13, 2.8, 18.54]], "largest_force_eV_per_A": 0.05}, "notes_on_the_results": {"warnings": ["The joined cell has rearranged, moving an atom of Si in WSi₂ by 3.1 Å, and another search could end elsewhere.", "Alone, the slab of YNi₂ has rearranged, moving an atom of Y by 2.2 Å. Its bare levels are that slab's, and the work is measured against it."]}, "run_times": ["structure search with the learned potential PET-MAD and D3 (87 atoms): 344 s on 16 vCPUs (AMD EPYC).", "r²SCAN+rVV10 relaxation of a slab in our DFT code, 5 runs (42 to 87 atoms): 51 to 188 s each on 16 vCPUs (Intel Xeon).", "r²SCAN+rVV10 single point of a slab in our DFT code, 5 runs (42 to 87 atoms): 74 to 435 s each on 16 vCPUs (Intel Xeon)."]}